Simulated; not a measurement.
{"formula": "Bi3SbTe6", "space_group": "P2_1/m", "property": "refractive index and optical absorption", "method": {"name": "r²SCAN with spin–orbit coupling, by independent particles, with the shift that would give HSE06's gap without the coupling, and without excitons, local fields or phonons", "program": "dft", "known_error": "In our tests it missed 15 measured gaps of compounds of Tl, Pb or Bi by 0.4 eV on average, mostly too low, and eight refractive indices were 4% too high."}, "notes": ["Each transition is smeared by 0.1 eV, which limits how well an onset is placed.", "Local fields would lower the index and the absorption most for light polarised perpendicular to its layers. In our tests on four layered semiconductors, that index less the one within the layers was 0.2 to 0.6 too high, so a large birefringence may be half the real one, and a small one many times too small or of the wrong sign.", "The remaining notes are on the crystal's structure and ground state.", "The ground state's band edges weren't searched for again with spin–orbit coupling, so its gap with that may be too wide. The ground state's two gaps alone don't show whether spin–orbit coupling has inverted the bands.", "Without spin–orbit coupling, the gap in r²SCAN+rVV10 of a compound of Pb, Bi or Po can be far wider than the real one, as it is in PbTe and Bi₂Te₃.", "With spin–orbit coupling a gap in r²SCAN+rVV10 is usually too narrow, unless the bands are inverted, so it needn't be nearer the real one than the gap without."], "values": {"refractive_index_at_long_wavelengths": 5.14, "electronic_permittivity": 26.4, "refractive_index_at_589_nm": 4.56, "refractive_index_at_589_nm_by_polarisation": {"along b": 4.36, "at 29° from a": 4.78, "at 10° from c": 4.57}, "birefringence_at_long_wavelengths": 0.976, "birefringence_at_589_nm": 0.422, "abbe_number": null, "onset_of_direct_absorption_at_1_per_μm_eV": 0.6, "onset_above_band_gap_eV": 0.04, "onset_of_direct_absorption_at_10_per_μm_eV": 0.93, "direct_absorption_at_589_nm_per_μm": 70, "efficiency_of_an_ideal_solar_cell_0.5_μm_thick_by_direct_absorption_percent": 16.9}, "structure": {"cell": {"a": 13.019, "b": 4.34, "c": 13.323, "beta": 109.01}, "sites": [["Bi", "2e", 0.0502, 0.25, 0.3321], ["Bi", "2e", 0.424, 0.25, 0.8574], ["Bi", "2e", 0.6513, 0.25, 0.5651], ["Sb", "2e", 0.816, 0.25, 0.0295], ["Te", "2e", 0.0264, 0.25, 0.8834], ["Te", "2e", 0.2411, 0.25, 0.2613], ["Te", "2e", 0.388, 0.25, 0.0692], ["Te", "2e", 0.4337, 0.25, 0.6124], ["Te", "2e", 0.7548, 0.25, 0.2152], ["Te", "2e", 0.8688, 0.25, 0.5078]], "relaxed_in": "r²SCAN+rVV10", "starting_structure": "a calculated one from the Alexandria database"}, "ground_state": {"method": "r²SCAN+rVV10", "program": "dft", "energy_above_hull_meV_per_atom": 43, "magnetic_order": "none"}, "notes_on_the_results": {"notes": ["Every transition is moved up by 0.18 eV, which without the coupling would make the least direct gap 1.00 eV, as in HSE06. The coupling narrows r²SCAN's least direct gap by 0.41 eV, to 0.41 eV, which the shift makes 0.59 eV. It narrows r²SCAN's band gap by 0.39 eV, and the same change turns the 0.95 eV in HSE06 into 0.56 eV.", "Some polarisation reaches 1 per μm at 0.59 eV, and at 0.70 eV all of them do, a spread of 0.11 eV. The first polarisation lies along b and the last perpendicular to the ab plane, 90° apart.", "Up to 8 eV, the mean ε₂, smoothed, has a peak of 30 at 2.0 eV.", "Light of 589 nm lies above the direct gap, so the index there is the real part of a complex one, which we haven't tested and which can change fast with the wavelength. The mean index doesn't rise from 656 nm to 486, where it is 5.06 and 3.51, so it has no Abbe number.", "Sunlight (AM1.5G) offers 64.3 mA/cm² above the band gap of 0.56 eV, of which a film 500 nm thick on a mirror, with no reflection at its front, absorbs 62.3. With only the radiative loss of a perfect absorber with that gap, a film's efficiency would be 16.9%.", "Without the coupling, by the same functional and shift, absorption would reach 1 per μm at 1.09 eV, which is 0.14 eV above its band gap of 0.95 eV; at 589 nm the absorption would be 63 per μm and the index 5.69; a film's efficiency would be 27.4%."]}, "run_times": {"this_property": ["r²SCAN single point, 2 runs (20 atoms): 22 s (18 k-points) and 38 s (56 k-points) on 4 vCPUs (Intel Xeon).", "r²SCAN single point with band energies, 3 runs (20 atoms, 36 k-points): from 36 s (bands at 37 k-points) to 51 s (bands at 72 k-points) on 4 vCPUs, summing to 2.2 min.", "r²SCAN single point with band energies (20 atoms, 36 k-points, bands at 42 k-points): 3 s on one H100 GPU.", "HSE06 single point with band energies (20 atoms, 18 k-points, bands at 9 k-points): 95 s on 32 vCPUs (AMD EPYC).", "r²SCAN+SOC single point with band energies (20 atoms, 20 k-points, with a search for the band edges over many further k-points): 4 s on one H100 GPU.", "r²SCAN+SOC ground state and band symmetries (20 atoms, 24 k-points): 5.7 min on 16 vCPUs (AMD EPYC).", "r²SCAN+SOC single point with independent-particle optics (20 atoms, 30 k-points, 240-point k-mesh for the optics, 242 empty bands): 58 min on 32 vCPUs (AMD EPYC).", "r²SCAN single point with independent-particle optics, 2 runs (20 atoms, 121 empty bands): 5.0 min (30 k-points, 240-point k-mesh for the optics) and 28 min (48 k-points) on 16 vCPUs (AMD EPYC).", "Together these used 42 vCPU-hours and 8 s of an H100."]}}